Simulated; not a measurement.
{"material": "amorphous Nb₂O₅ on monolayer MoS₂", "family": "amorphous insulators on monolayer channels", "design": {"channel": "MoS2", "host": "Nb", "guest": null, "share": 0.3, "nitrogen": 0}, "what": "one periodic stack of amorphous Nb₂O₅ and monolayer MoS₂, with two interfaces", "formula": "Mo12Nb32H8O84S24", "method": "A stack is periodic, with one perfect trigonal prismatic sheet of 12 formula units between the two faces of a film of the insulator. The film was melted and quenched alone by the learned potential PET-MAD, with every mass set to 25 u, and four hydrogens on each face, which extra anions balance (two H₂O in an oxide). Restraints kept it within 21 Å, the anions apart, and each hydrogen on an anion near its face. That potential, with D3's dispersion, laid the sheet on the film and set the stack's height. Then r²SCAN+rVV10 relaxed its atoms for up to about eight steps at Γ, and r²SCAN at one other k-point lined up the sheet and the film's middle by the potentials at their atoms. The insulator's edges are medians over 6 cells of the glass alone, which PET-MAD quenched and r²SCAN relaxed. They are from PBE0 with 1/ε∞ of exact exchange, in one snapshot of PET-MAD's zero-point and 300 K vibrations. The sheet is cut from the 2H crystal, as r²SCAN+rVV10 relaxes that. Its edges are the free sheet's in HSE06, each moved as spin–orbit coupling moves r²SCAN's. The code is our DFT code, but for the crystal, the spin–orbit shifts and the glass's ε∞, which are VASP's.", "check_against_measurements": {"summary": "This method failed its check, against 20 barriers for holes by photoemission on MoS₂ and WS₂ of one or more layers. A change of insulator was 1.31 eV off (root mean square), where 0.5 was allowed and predicting no change gives 1.28. The values were 1.0 eV off, and the worst, one each of TiO₂ and ZnO, 2.5 eV. Three changes of channel on silica were 0.95 eV off, against 0.57. Six conduction edges by internal photoemission were from 0.4 eV too low to 1.4 eV too high. These figures are from before hydrogen was tethered to the anions in the melt. The channel's gap, which the barrier for electrons subtracts, is unchecked, as are the density, the permittivity and the bonds.", "properties": {}}, "caveats": ["The barriers rest on the dipoles of the film's faces, which the potential and the assumed amount of hydrogen set, and the standard errors leave that out. The potential feels no long-range field, and nothing keeps a film unpolarised. So a stack's barriers are for the film's middle, between faces whose own can differ by 2 eV. An insulator that is grown on a sheet may meet it quite differently, and its screening of the sheet's gap isn't included.", "A stack has a gap if r²SCAN gives it over 0.3 eV at its one k-point. The others are averaged in, and the mean is unsound if they are the majority.", "By our own rule, a cell is partly crystallised if its cations' strongest Bragg peak is over half a perfect crystal's. Glassy ones have 0.15 to 0.4 of it, and some lie between.", "The hybrid's gaps of these glasses can miss those of real films by about 2 eV either way. Silica's is 9.9 eV against a measured 8.9 (Afanas'ev and Stesmans, 2000).", "The quick quench leaves defects in some films, such as molecules of water, or silicon with under four anions."], "this_stack": {"electron_barrier_ev": 0.898, "hole_barrier_ev": 2.283, "r2scan_gap_at_one_k_point_ev": 2.126}, "mean_of_all_stacks": {"electron_barrier_ev": 0.379, "hole_barrier_ev": 2.801, "percent_with_a_gap": 100.0}, "partly_crystallised": false, "strongest_bragg_peak_of_the_cations": 0.395, "closest_pair_across_without_hydrogen": {"atoms": "S–O", "angstrom": 3.05}, "hydrogens_on_no_anion": 0, "oxygens_with_two_or_more_hydrogens": 2, "quench_ps": 14.7, "structure_from_learned_potential": {"lattice_angstrom": [[11.0, 0.0, 0.0], [-5.5, 9.526, 0.0], [0.0, 0.0, 25.716]], "sites_fractional": [["Mo", 0.1577, 0.673, 0.0534], ["S", 0.8232, 0.3405, 0.9922], ["S", 0.8237, 0.3398, 0.1133], ["Mo", 0.3247, 0.0081, 0.0535], ["S", 0.9894, 0.6715, 0.994], ["S", 0.9901, 0.6732, 0.114], ["Mo", 0.158, 0.1766, 0.0528], ["S", 0.8246, 0.8404, 0.9922], ["S", 0.8236, 0.8415, 0.1132], ["Mo", 0.3241, 0.5066, 0.0528], ["S", 0.9908, 0.1747, 0.9919], ["S", 0.9899, 0.1745, 0.1119], ["Mo", 0.4913, 0.8408, 0.0531], ["S", 0.158, 0.5076, 0.9923], ["S", 0.1572, 0.5062, 0.1133], ["Mo", 0.4902, 0.3407, 0.0529], ["S", 0.1579, 0.0099, 0.9941], ["S", 0.1563, 0.0085, 0.1131], ["Mo", 0.6575, 0.6735, 0.0528], ["S", 0.3248, 0.3417, 0.9921], ["S", 0.3242, 0.3414, 0.1134], ["Mo", 0.8236, 0.0073, 0.0522], ["S", 0.4909, 0.6738, 0.9923], ["S", 0.4908, 0.6739, 0.1134], ["Mo", 0.6575, 0.1742, 0.0527], ["S", 0.3244, 0.8407, 0.993], ["S", 0.324, 0.8406, 0.1136], ["Mo", 0.8223, 0.5051, 0.0534], ["S", 0.4902, 0.1741, 0.9925], ["S", 0.4915, 0.175, 0.1135], ["Mo", 0.9898, 0.8405, 0.0533], ["S", 0.6573, 0.5063, 0.9924], ["S", 0.6566, 0.5069, 0.1136], ["Mo", 0.99, 0.3408, 0.0524], ["S", 0.6566, 0.0074, 0.992], ["S", 0.6581, 0.0083, 0.1131], ["Nb", 0.518, 0.7777, 0.6007], ["Nb", 0.8869, 0.8639, 0.4286], ["O", 0.2799, 0.6474, 0.3263], ["O", 0.9895, 0.6812, 0.783], ["O", 0.5626, 0.8993, 0.6596], ["O", 0.199, 0.8712, 0.3267], ["O", 0.1891, 0.3804, 0.6746], ["O", 0.0413, 0.988, 0.658], ["O", 0.1777, 0.6047, 0.7949], ["O", 0.2061, 0.9183, 0.5386], ["O", 0.3319, 0.3956, 0.7694], ["Nb", 0.184, 0.2324, 0.8164], ["O", 0.479, 0.8535, 0.8152], ["O", 0.6473, 0.5922, 0.7738], ["Nb", 0.8644, 0.5375, 0.3685], ["O", 0.8784, 0.8572, 0.7896], ["O", 0.4739, 0.5407, 0.4235], ["O", 0.0804, 0.641, 0.3969], ["Nb", 0.6759, 0.267, 0.7647], ["O", 0.3249, 0.0728, 0.6351], ["O", 0.9927, 0.0675, 0.5542], ["Nb", 0.0943, 0.2378, 0.5079], ["Nb", 0.8846, 0.9435, 0.603], ["O", 0.3662, 0.1938, 0.4137], ["O", 0.1353, 0.85, 0.8981], ["Nb", 0.1763, 0.5321, 0.4617], ["O", 0.6495, 0.4138, 0.363], ["Nb", 0.4568, 0.2995, 0.3542], ["O", 0.9341, 0.8023, 0.5797], ["O", 0.4767, 0.9108, 0.3539], ["O", 0.3937, 0.6166, 0.6309], ["O", 0.3601, 0.266, 0.8491], ["O", 0.8746, 0.2793, 0.6405], ["O", 0.8838, 0.7341, 0.8691], ["Nb", 0.3322, 0.7754, 0.7708], ["O", 0.8897, 0.5939, 0.5286], ["Nb", 0.1884, 0.9317, 0.6773], ["Nb", 0.3609, 0.5514, 0.3639], ["O", 0.2531, 0.4531, 0.5015], ["O", 0.8207, 0.7592, 0.6956], ["O", 0.6794, 0.8421, 0.8626], ["O", 0.3997, 0.6707, 0.7325], ["O", 0.8319, 0.129, 0.869], ["O", 0.0078, 0.9289, 0.2641], ["O", 0.517, 0.4935, 0.6813], ["O", 0.3405, 0.6839, 0.4238], ["O", 0.6076, 0.1183, 0.8124], ["Nb", 0.0452, 0.8536, 0.8204], ["O", 0.8475, 0.023, 0.6693], ["O", 0.5873, 0.5333, 0.522], ["O", 0.1014, 0.9408, 0.7443], ["O", 0.109, 0.3028, 0.8566], ["O", 0.4405, 0.123, 0.5108], ["O", 0.0731, 0.9382, 0.4503], ["Nb", 0.3998, 0.0285, 0.5736], ["Nb", 0.9546, 0.0612, 0.2961], ["Nb", 0.9959, 0.5208, 0.76], ["O", 0.4019, 0.8629, 0.5776], ["Nb", 0.6919, 0.0035, 0.8244], ["O", 0.6766, 0.8297, 0.4267], ["Nb", 0.9179, 0.2341, 0.404], ["O", 0.6699, 0.3786, 0.8331], ["O", 0.0721, 0.5627, 0.5932], ["O", 0.9748, 0.1542, 0.2333], ["O", 0.8798, 0.3394, 0.7839], ["Nb", 0.0592, 0.4107, 0.63], ["O", 0.8901, 0.9388, 0.3637], ["Nb", 0.5236, 0.4006, 0.8156], ["O", 0.8521, 0.6912, 0.4044], ["Nb", 0.0722, 0.7161, 0.5568], ["O", 0.1082, 0.0409, 0.8422], ["O", 0.2301, 0.1943, 0.4987], ["O", 0.7973, 0.4719, 0.7265], ["O", 0.7815, 0.7689, 0.4962], ["Nb", 0.753, 0.627, 0.5607], ["O", 0.089, 0.3206, 0.576], ["O", 0.7695, 0.9979, 0.7644], ["O", 0.2808, 0.0187, 0.2183], ["O", 0.0555, 0.1546, 0.7555], ["O", 0.0005, 0.3529, 0.4726], ["O", 0.7404, 0.086, 0.3996], ["Nb", 0.7206, 0.7094, 0.8379], ["O", 0.9807, 0.2166, 0.3392], ["Nb", 0.3603, 0.4982, 0.7049], ["O", 0.6625, 0.1577, 0.7077], ["O", 0.4977, 0.7336, 0.5238], ["O", 0.1175, 0.7861, 0.6337], ["O", 0.3034, 0.9191, 0.4291], ["O", 0.5894, 0.136, 0.6014], ["O", 0.8699, 0.3734, 0.3891], ["Nb", 0.7143, 0.5717, 0.6964], ["Nb", 0.638, 0.903, 0.3572], ["Nb", 0.1978, 0.0075, 0.2841], ["O", 0.2481, 0.8836, 0.8132], ["O", 0.7445, 0.9803, 0.296], ["Nb", 0.5764, 0.6718, 0.4755], ["O", 0.9724, 0.1198, 0.4524], ["O", 0.7367, 0.9973, 0.5836], ["O", 0.1776, 0.4295, 0.3969], ["O", 0.5707, 0.5506, 0.8681], ["O", 0.9082, 0.578, 0.3048], ["O", 0.4647, 0.9165, 0.2301], ["O", 0.1601, 0.1379, 0.3167], ["O", 0.3835, 0.4122, 0.3285], ["Nb", 0.7024, 0.0913, 0.6418], ["Nb", 0.9375, 0.9802, 0.7265], ["Nb", 0.2746, 0.0463, 0.4648], ["O", 0.4119, 0.1641, 0.3063], ["O", 0.525, 0.2999, 0.751], ["O", 0.6895, 0.7536, 0.5992], ["O", 0.305, 0.8757, 0.7159], ["O", 0.5416, 0.7094, 0.3406], ["O", 0.7361, 0.533, 0.6248], ["Nb", 0.2604, 0.774, 0.3726], ["O", 0.1542, 0.6694, 0.5024], ["O", 0.0674, 0.5291, 0.6962], ["H", 0.5567, 0.9663, 0.2458], ["H", 0.4124, 0.8378, 0.2531], ["H", 0.9741, 0.1487, 0.1959], ["H", 0.3603, 0.0015, 0.2182], ["H", 0.9308, 0.2047, 0.8669], ["H", 0.1418, 0.9278, 0.9188], ["H", 0.3022, 0.9267, 0.8441], ["H", 0.0711, 0.7667, 0.9181]]}, "structure_after_r2scan": {"lattice_angstrom": [[11.0, 0.0, 0.0], [-5.5, 9.526, 0.0], [0.0, 0.0, 25.716]], "sites_fractional": [["Mo", 0.1447, 0.7094, 0.0557], ["S", 0.8098, 0.3761, 0.9939], ["S", 0.8099, 0.375, 0.1158], ["Mo", 0.3109, 0.0426, 0.0557], ["S", 0.9763, 0.708, 0.996], ["S", 0.9769, 0.7091, 0.1164], ["Mo", 0.1443, 0.2106, 0.0551], ["S", 0.8105, 0.8752, 0.9944], ["S", 0.8101, 0.8765, 0.1161], ["Mo", 0.3108, 0.5427, 0.0551], ["S", 0.9773, 0.21, 0.994], ["S", 0.9766, 0.2107, 0.1147], ["Mo", 0.478, 0.8759, 0.0555], ["S", 0.1446, 0.5438, 0.9943], ["S", 0.1437, 0.542, 0.1159], ["Mo", 0.4769, 0.3757, 0.0552], ["S", 0.1442, 0.0438, 0.9953], ["S", 0.1438, 0.0438, 0.1162], ["Mo", 0.644, 0.709, 0.0553], ["S", 0.311, 0.3766, 0.9942], ["S", 0.3105, 0.3761, 0.116], ["Mo", 0.8103, 0.0424, 0.0546], ["S", 0.4778, 0.7094, 0.9944], ["S", 0.4773, 0.709, 0.1161], ["Mo", 0.6438, 0.2091, 0.0547], ["S", 0.3122, 0.8761, 0.9951], ["S", 0.3114, 0.8757, 0.1163], ["Mo", 0.8092, 0.5413, 0.0556], ["S", 0.4764, 0.2087, 0.9943], ["S", 0.478, 0.2094, 0.1159], ["Mo", 0.9768, 0.8764, 0.0557], ["S", 0.6436, 0.542, 0.9945], ["S", 0.6431, 0.542, 0.1162], ["Mo", 0.9768, 0.3769, 0.0546], ["S", 0.6435, 0.0418, 0.994], ["S", 0.645, 0.0433, 0.1156], ["Nb", 0.5313, 0.7769, 0.5956], ["Nb", 0.8921, 0.8528, 0.4298], ["O", 0.2861, 0.6337, 0.3259], ["O", 0.0019, 0.6854, 0.775], ["O", 0.5553, 0.8847, 0.6625], ["O", 0.2128, 0.8604, 0.3281], ["O", 0.1981, 0.3715, 0.6706], ["O", 0.0379, 0.9722, 0.6557], ["O", 0.178, 0.5972, 0.7963], ["O", 0.2128, 0.905, 0.5378], ["O", 0.3364, 0.3878, 0.7657], ["Nb", 0.1803, 0.2299, 0.8095], ["O", 0.4798, 0.8437, 0.8155], ["O", 0.6464, 0.5823, 0.7706], ["Nb", 0.8765, 0.5249, 0.3718], ["O", 0.8767, 0.8439, 0.7863], ["O", 0.4826, 0.5157, 0.4196], ["O", 0.0964, 0.6244, 0.4005], ["Nb", 0.6781, 0.2672, 0.7716], ["O", 0.3248, 0.0597, 0.6344], ["O", 0.9795, 0.0526, 0.5532], ["Nb", 0.0961, 0.2248, 0.5077], ["Nb", 0.879, 0.9227, 0.6011], ["O", 0.3705, 0.1812, 0.4162], ["O", 0.1347, 0.8713, 0.8993], ["Nb", 0.1837, 0.5205, 0.4605], ["O", 0.6612, 0.403, 0.366], ["Nb", 0.4683, 0.2935, 0.3579], ["O", 0.9384, 0.7889, 0.5763], ["O", 0.482, 0.8933, 0.355], ["O", 0.415, 0.6136, 0.6317], ["O", 0.3502, 0.255, 0.8459], ["O", 0.8753, 0.2566, 0.6374], ["O", 0.8888, 0.7186, 0.8646], ["Nb", 0.3324, 0.7639, 0.7712], ["O", 0.8991, 0.584, 0.5252], ["Nb", 0.1876, 0.9192, 0.6764], ["Nb", 0.3631, 0.5331, 0.3614], ["O", 0.2618, 0.439, 0.4988], ["O", 0.8203, 0.7482, 0.6924], ["O", 0.6849, 0.8295, 0.859], ["O", 0.3978, 0.6588, 0.7325], ["O", 0.8318, 0.1168, 0.8686], ["O", 0.016, 0.9064, 0.2683], ["O", 0.5207, 0.4739, 0.6793], ["O", 0.355, 0.6645, 0.4237], ["O", 0.6082, 0.1085, 0.8135], ["Nb", 0.0499, 0.8495, 0.8192], ["O", 0.8427, 0.0063, 0.6672], ["O", 0.5927, 0.5152, 0.518], ["O", 0.1061, 0.9403, 0.7426], ["O", 0.1078, 0.3043, 0.8484], ["O", 0.447, 0.1158, 0.5126], ["O", 0.0794, 0.9269, 0.4492], ["Nb", 0.4099, 0.0209, 0.5749], ["Nb", 0.9556, 0.0362, 0.2948], ["Nb", 0.999, 0.5158, 0.7598], ["O", 0.4056, 0.85, 0.5767], ["Nb", 0.692, 0.991, 0.8239], ["O", 0.677, 0.8115, 0.4259], ["Nb", 0.9215, 0.2137, 0.4019], ["O", 0.6624, 0.3716, 0.8329], ["O", 0.0661, 0.5447, 0.5937], ["O", 0.9811, 0.1239, 0.2309], ["O", 0.8806, 0.3416, 0.7898], ["Nb", 0.0562, 0.3929, 0.6292], ["O", 0.8857, 0.9232, 0.3635], ["Nb", 0.5105, 0.3915, 0.8124], ["O", 0.8668, 0.6835, 0.4053], ["Nb", 0.0783, 0.7048, 0.5565], ["O", 0.1009, 0.0352, 0.8359], ["O", 0.2262, 0.1725, 0.5007], ["O", 0.7992, 0.4629, 0.7265], ["O", 0.7797, 0.7515, 0.4943], ["Nb", 0.7569, 0.6099, 0.5577], ["O", 0.0967, 0.3099, 0.5743], ["O", 0.77, 0.99, 0.7632], ["O", 0.2942, 0.0267, 0.2198], ["O", 0.0515, 0.1486, 0.7488], ["O", 0.0099, 0.3376, 0.4706], ["O", 0.7419, 0.07, 0.3985], ["Nb", 0.7228, 0.6947, 0.8346], ["O", 0.9809, 0.1966, 0.3365], ["Nb", 0.3694, 0.4963, 0.6981], ["O", 0.6703, 0.156, 0.7107], ["O", 0.4967, 0.7107, 0.5229], ["O", 0.1177, 0.7719, 0.6329], ["O", 0.3112, 0.9038, 0.4314], ["O", 0.5928, 0.1172, 0.6041], ["O", 0.8801, 0.3585, 0.3897], ["Nb", 0.7176, 0.5594, 0.6936], ["Nb", 0.6456, 0.8856, 0.356], ["Nb", 0.2098, 0.9997, 0.286], ["O", 0.2489, 0.875, 0.8149], ["O", 0.7468, 0.964, 0.2938], ["Nb", 0.5729, 0.6496, 0.4719], ["O", 0.9733, 0.1005, 0.4514], ["O", 0.7174, 0.9592, 0.5842], ["O", 0.1865, 0.4137, 0.395], ["O", 0.5651, 0.5412, 0.8644], ["O", 0.9215, 0.5644, 0.3084], ["O", 0.4952, 0.9464, 0.23], ["O", 0.1625, 0.1238, 0.3164], ["O", 0.3919, 0.3983, 0.3261], ["Nb", 0.6961, 0.0717, 0.6525], ["Nb", 0.9372, 0.9677, 0.7246], ["Nb", 0.2803, 0.0323, 0.466], ["O", 0.4216, 0.1547, 0.3116], ["O", 0.5249, 0.2906, 0.7508], ["O", 0.6925, 0.7297, 0.5967], ["O", 0.2996, 0.8608, 0.7164], ["O", 0.5488, 0.6946, 0.3393], ["O", 0.7456, 0.5202, 0.6225], ["Nb", 0.2735, 0.7651, 0.3729], ["O", 0.1658, 0.6538, 0.5046], ["O", 0.0665, 0.5048, 0.697], ["H", 0.5874, 0.9921, 0.2458], ["H", 0.4455, 0.8586, 0.2486], ["H", 0.9714, 0.1778, 0.2034], ["H", 0.3791, 0.0173, 0.2201], ["H", 0.9272, 0.1974, 0.8659], ["H", 0.1524, 0.9604, 0.9144], ["H", 0.3068, 0.9222, 0.8446], ["H", 0.0654, 0.7988, 0.9226]]}, "definitions": "The barrier for holes is the channel's valence edge less the insulator's, and that for electrons is the insulator's conduction edge less the channel's. By our own rule, the glass's valence edge passes over one filled level for every 20 anions, which in oxides usually puts it 0.2 to 0.7 eV under the highest, and with nitrogen can put it further. Its conduction edge passes over up to as many empty levels that are spread over fewer than ten atoms.", "run_times": ["r²SCAN and HSE06 on the channel in our DFT code, 2 runs (3 to 12 atoms): 8 to 30 s each on 16 vCPUs (AMD EPYC, Intel Xeon).", "melt, quench and vibrations of the glass with PET-MAD, 6 runs (98 atoms): 1,696 to 1,790 s each on 4 vCPUs (Intel Xeon).", "r²SCAN relaxation of the glass in our DFT code, 6 runs (98 atoms): 217 to 749 s each on 16 vCPUs (AMD EPYC, Intel Xeon).", "levels of the glass in our DFT code, once with HSE06 and twice with dielectric-dependent PBE0, 6 runs (98 atoms): 242 to 459 s each on 16 vCPUs (AMD EPYC).", "melt and quench of the film with PET-MAD, 16 runs (124 atoms): 790 to 2,065 s each on 4 vCPUs (AMD EPYC, Intel Xeon).", "relaxation of the sheet on the film with PET-MAD and D3, 16 runs (160 atoms): 297 to 2,039 s each on 4 vCPUs (AMD EPYC, Intel Xeon).", "r²SCAN+rVV10 relaxation of the stack in our DFT code, 16 runs (160 atoms): 59 to 132 s each on 16 vCPUs (AMD EPYC, Intel Xeon)."]}